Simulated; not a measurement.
{"formula": "CaLaInSn", "space_group": "Pmmm", "property": "electric field gradients and quadrupole couplings", "method": {"name": "r²SCAN", "program": "dft", "known_error": "In our tests on 74 crystals, 83 quadrupole couplings of various elements lay typically 10% from the measured ones, and within 25% four times in five, though small ones can be far off."}, "notes": ["The gradients are for atoms at rest. Vzz is the tensor's principal value of largest size. A coupling is the size of eQVzz/h, for the isotope's tabulated quadrupole moment Q (Stone, IAEA, INDC(NDS)-0833, 2021).", "Spin–orbit coupling is left out, which can move the gradients at and beside In and Sn. In our tests it moved some heavy elements' by next to nothing, and Bi's in Bi₂Se₃ by over half."], "caution": "Some of these results are doubtful; see the notes after them.", "values": {"sites": {"Ca": {"Vzz_1e21_V_per_m2": -0.44, "asymmetry": 0.54, "isotope": "43Ca", "quadrupole_coupling_size_MHz": 0.436, "highest_NQR_line_MHz": 0.091}, "La": {"Vzz_1e21_V_per_m2": -7.34, "asymmetry": 0.19, "isotope": "139La", "quadrupole_coupling_size_MHz": 36.5, "highest_NQR_line_MHz": 7.8}, "In": {"Vzz_1e21_V_per_m2": -19.1, "asymmetry": 0.24, "Vzz_axis": "along a", "isotope": "115In", "quadrupole_coupling_size_MHz": 356, "highest_NQR_line_MHz": 59.1}, "Sn": {"Vzz_1e21_V_per_m2": -17.0, "asymmetry": 0.63}}}, "structure": {"cell": {"a": 4.546, "b": 5.067, "c": 5.123}, "sites": [["Ca", "1a", 0, 0, 0], ["La", "1g", 0, 0.5, 0.5], ["In", "1f", 0.5, 0.5, 0], ["Sn", "1d", 0.5, 0, 0.5]], "relaxed_in": "r²SCAN", "starting_structure": "a calculated one from the Alexandria database"}, "ground_state": {"method": "r²SCAN", "program": "dft", "energy_above_hull_meV_per_atom": 94, "magnetic_order": "none"}, "notes_on_the_results": {"notes": ["By Löwdin's projections, In's p orbital along the axis of Vzz holds 0.93 electrons, and the two across it 0.64 each on average. These counts move charge from anions to cations, so they compare only between sites with like neighbours, and to about 0.03 electron. In our tests such counts followed large changes of a gradient, but not always those of about 10%.", "At Ca, La and Sn, a coarser mesh of k-points may change the gradient by up to a quarter, or by 0.04 × 10²¹ V/m² where it is small."]}, "run_times": {"this_property": ["r²SCAN single point with electric field gradients, 2 runs (4 atoms): 14 s (3,380 k-points) and 29 s (8,228 k-points) on 16 vCPUs (AMD EPYC).", "r²SCAN single point (4 atoms, 1,782 k-points): 35 s on 4 vCPUs (AMD EPYC).", "Together these used 14 vCPU-minutes."]}}